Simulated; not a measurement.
{"material": "amorphous B₅₁C₄₉ at 1.772 g/cm³", "nominal_atomic_percent": {"B": 51.0, "C": 49.0}, "how_its_cells_were_made": "Learned potentials (NEPs) cooled 6 melts of about 100 atoms (starting temperature 3000 to 3500 K) at 6.6 to 7.6 K/ps, at the stated density. Of several coolings of each, the amorphous one of lowest energy was annealed by the learned potential PET-MAD. The amorphous ones were 6 from NEP89. VASP, in r²SCAN+rVV10 without spin, then relaxed each glass's atoms at 0 K. Springs hindered gas molecules from forming while it was hot. The density is an input. So fast a quench leaves far more dangling bonds than a real film has, and the composition may really crystallise or unmix.", "cell": "Number 2 of 6. One cell's values scatter about the glass's.", "atoms_in_the_cell": {"B": 52, "C": 50}, "structure": {"method": "A learned potential's quench, last relaxed in r²SCAN+rVV10 by our DFT code.", "cubic_cell_side_angstrom": 10.29, "positions_angstrom": {"B": [[1.14, 6.88, 8.6], [0.48, 4.89, 5.96], [2.16, 8.25, 8.33], [8.7, 4.92, 4.64], [3.28, 7.77, 10.19], [8.67, 4.56, 7.39], [8.81, 9.15, 10.23], [3.38, 2.06, 5.54], [0.7, 3.94, 9.54], [8.13, 4.43, 9.51], [1.78, 9.66, 9.3], [4.66, 9.66, 6.25], [3.13, 9.6, 8.09], [1.89, 2.91, 0.27], [9.05, 2.48, 1.4], [8.61, 0.41, 7.42], [3.22, 2.91, 7.98], [2.3, 4.56, 10.22], [4.36, 6.3, 9.46], [6.81, 5.18, 4.75], [6.38, 5.79, 7.5], [7.36, 3.43, 3.03], [8.33, 9.34, 8.36], [8.41, 5.22, 1.93], [4.71, 8.37, 1.41], [4.27, 8.24, 8.85], [0.37, 3.62, 2.19], [8.17, 0.94, 3.42], [8.53, 7.26, 3.71], [5.27, 1.14, 10.16], [5.34, 7.75, 4.14], [6.03, 8.62, 9.45], [9.17, 9.27, 1.79], [1.54, 7.98, 10.0], [8.38, 7.86, 6.3], [7.53, 1.86, 9.11], [9.84, 1.82, 9.21], [8.25, 6.32, 5.56], [0.27, 9.44, 9.96], [8.13, 2.7, 5.55], [5.68, 7.5, 8.11], [3.48, 3.21, 9.79], [3.86, 0.39, 1.91], [5.96, 4.76, 0.95], [3.42, 4.82, 8.83], [2.52, 6.15, 9.95], [1.68, 5.16, 8.67], [7.35, 1.89, 0.78], [7.43, 6.91, 8.31], [9.85, 6.86, 7.81], [10.19, 7.79, 0.15], [2.41, 1.9, 9.23]], "C": [[9.56, 1.38, 0.41], [9.57, 4.31, 10.19], [8.46, 8.77, 4.06], [6.42, 6.09, 5.97], [5.2, 6.04, 0.57], [9.73, 10.28, 0.7], [5.34, 8.24, 6.63], [4.75, 9.15, 3.8], [9.41, 7.68, 1.47], [8.4, 9.13, 5.43], [10.18, 4.58, 4.58], [8.73, 1.86, 8.0], [1.59, 2.77, 1.76], [9.48, 4.18, 1.33], [7.27, 9.56, 9.63], [8.57, 7.85, 7.89], [4.49, 9.41, 2.46], [4.49, 8.98, 0.01], [1.91, 4.22, 6.24], [4.89, 2.64, 10.18], [9.66, 5.64, 6.83], [5.18, 6.96, 1.63], [3.34, 1.36, 3.02], [2.5, 4.32, 7.51], [5.57, 6.71, 3.01], [3.75, 1.05, 4.39], [4.05, 0.15, 0.19], [7.8, 2.09, 2.34], [4.43, 10.13, 4.77], [3.86, 0.34, 7.23], [2.41, 3.24, 5.29], [7.51, 5.28, 8.38], [7.57, 3.79, 4.54], [0.59, 3.84, 3.68], [7.29, 3.15, 9.9], [6.86, 4.73, 2.26], [8.44, 0.19, 5.88], [0.95, 2.45, 9.17], [8.59, 3.02, 7.04], [8.26, 1.27, 4.97], [8.8, 6.7, 2.31], [2.88, 0.43, 9.56], [6.36, 5.63, 3.3], [5.71, 7.36, 5.62], [8.49, 9.75, 3.05], [1.82, 3.16, 4.03], [5.97, 3.47, 0.13], [3.66, 1.73, 7.04], [2.33, 2.38, 2.91], [6.82, 0.73, 9.92]]}}, "density": {"method": "It's an input.", "g_per_cm3": 1.77}, "pressure": {"method": "The static pressure at that density, in r²SCAN+rVV10 by our DFT code.", "known_error": "It was within 1.5 GPa of VASP's in 19 films. It depends on the quench, and isn't a prediction of a deposited film's stress.", "gpa": -5.7}, "thermal_conductivity": {"method": "Calculated by the harmonic theory of Allen and Feldman, in r²SCAN+rVV10 without spin, by our plane-wave PAW DFT code. That relaxed the cell's atoms again at its volume, to 0.003 eV/Å, and found its force constants by perturbation theory, at 500 eV and the k-point (¼, ¼, ¼). They were interpolated to 4×4×4 wavevectors. The long-ranged forces of the Born charges are left out in this cell, where the filled and empty levels at that k-point, which may be a defect's, lie within 0.5 eV, and the levels there are smeared by 0.05 eV. A mode's diffusivity sums its couplings to the others by the heat flux, and we gave that sum's delta function a Gaussian's standard deviation of 2.2 meV, which is four spacings of the lower half of the modes. The modes have Bose–Einstein statistics, and the structure is frozen at every temperature. Anharmonicity, the long free paths of sound waves, any electrons' heat and a film's interfaces are left out.", "known_error": "It failed its check, and can read far too low. For 17 films of silicon nitride, silicon and carbon at room temperature, it gave a median 0.7 of the measured value, and 0.4 to 1.0 for eight in ten. It told them apart no better than one constant does. Hydrogenated silicon came out at a third of the measured value, and a bulk diamond-like carbon at under a tenth. Three carbon films read 0.8 to 1.5 at room temperature, and 0.4 to 0.9 at 100 K.", "cautions": ["Some of these results are doubtful; see the notes after them."], "at_300_k_w_per_m_k": 1.49, "along_x_y_and_z_at_300_k_w_per_m_k": [1.04, 1.93, 1.51], "by_temperature_w_per_m_k": {"100 K": 0.428, "150 K": 0.745, "200 K": 1.04, "250 K": 1.29, "300 K": 1.49, "400 K": 1.78, "500 K": 1.96, "600 K": 2.07}, "notes_on_the_results": {"cautions": ["In this cell, halving or doubling the Gaussian changes the value at 100 K by 12%."]}}, "notes_on_the_results": {"remarks": ["The cells that count have small voids, as 3% of their volume lies over 2.5 Å from any atom."]}, "run_times": ["r²SCAN+rVV10 relaxation, perturbation theory and Allen–Feldman sums in our DFT code (102 atoms): 380 s on 16 vCPUs (AMD EPYC)."]}